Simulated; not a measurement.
{"formula": "Mg4B2S6O25", "space_group": "P-3", "property": "elastic stiffness", "method": {"name": "r²SCAN, from the stresses under strains of about 1% with the atoms relaxed, at 0 K", "program": "dft", "known_error": "In our tests of r²SCAN on semiconductors and insulators without moments, the bulk modulus was typically 6% from the measured one (167 crystals), and the shear modulus 4%, mostly too high (57)."}, "notes": ["The constants are the independent ones, in Voigt's notation, with x along a and y in the plane of a and b.", "The first three moduli are a polycrystal's, as Hill's means of Reuss's and Voigt's bounds, and they give the sound speeds and the Debye temperature. The hydrostatic bulk modulus is a single crystal's, in the limit of zero pressure. The minimum conductivity is Cahill's estimate of what vibrations alone would carry in the same solid fully disordered, at high temperature, and isn't the crystal's.", "An elastically stable crystal can still have unstable vibrations.", "The remaining notes are on the crystal's structure and ground state.", "The gap in r²SCAN is typically 20 to 30% too narrow, by our tests."], "values": {"bulk_modulus_GPa": 62.2, "shear_modulus_GPa": 47.8, "young_modulus_GPa": 114, "poisson_ratio": 0.19, "elastically_stable": true, "elastic_constants_GPa": {"C11": 128, "C12": 10.1, "C13": 41.2, "C33": 123, "C44": 44.7, "C14": 0.9, "C15": 0.1}, "density_g_per_cm3": 2.82, "hydrostatic_bulk_modulus_GPa": 61.8, "bulk_modulus_bounds_GPa": [61.8, 62.6], "shear_modulus_bounds_GPa": [46.9, 48.7], "universal_anisotropy_index": 0.2, "bulk_over_shear_modulus": 1.3, "young_moduli_along_x_y_z_GPa": [114, 114, 98.5], "linear_compressibilities_along_x_y_z_per_TPa": [6.04, 6.04, 4.08], "longitudinal_sound_speed_km_per_s": 6.68, "transverse_sound_speed_km_per_s": 4.12, "mean_sound_speed_km_per_s": 4.54, "debye_temperature_K": 602, "minimum_lattice_thermal_conductivity_W_per_m_K": 1.6}, "structure": {"cell": {"a": 8.022, "c": 7.511}, "sites": [["Mg", "2d", "1/3", "2/3", 0.0464], ["Mg", "2d", "1/3", "2/3", 0.4469], ["B", "2c", 0, 0, 0.1798], ["S", "6g", 0.0405, 0.3529, 0.7481], ["O", "1a", 0, 0, 0], ["O", "6g", 0.0553, 0.864, 0.2622], ["O", "6g", 0.1224, 0.6089, 0.2468], ["O", "6g", 0.1561, 0.4235, 0.9092], ["O", "6g", 0.1523, 0.4325, 0.5869]], "relaxed_in": "r²SCAN", "starting_structure": "a calculated one from the Open Quantum Materials Database"}, "ground_state": {"method": "r²SCAN", "program": "dft", "energy_above_hull_meV_per_atom": 0, "magnetic_order": "none"}, "run_times": {"this_property": ["r²SCAN relaxation in a fixed cell for the elastic constants, 5 runs (37 atoms, 4×4×4 k-mesh): from 14 s (3 steps) to 50 s (6 steps) on 16 vCPUs (AMD EPYC), summing to 3.4 min."]}}